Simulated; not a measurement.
{"formula": "BaCoPuSe3", "space_group": "Cmcm", "property": "orbital make-up of the electronic states", "method": {"name": "r²SCAN+rVV10, with Löwdin's projections of the states", "program": "our DFT code", "known_error": "In our tests on 61 crystals, our DFT code and VASP agreed within 0.05 eV on a centre and 1 point on a share nine times in ten, but another choice of orbitals often changes a share by 10 to 60% of itself, and typically moves a centre by 0.1 eV, or by 0.3 for an early metal's d and 0.7 for a metal's p."}, "notes": ["Our DFT code projects the states on free atoms' orbitals, made orthogonal by Löwdin's method, and our own script averages over energy, so counts and shares are approximate.", "A shell's centre is the mean energy of the middle 80% of its filled states, over all its element's atoms, and its marks are the means around their 10% and 90% points. Its count includes its share of the bonds, so a formally empty shell has one too.", "Energies are from the Fermi level, and states are counted down to −12 eV, or −17 for Ba 5p, Pu 6d and Se 4p. A shell may have gaps between its marks, so its centre is a mean and needn't be a level. Weight in a distant band can pull a mark far out, and the centre too.", "In reality the 5f states of Pu are much changed by spin–orbit coupling and by correlation, which are left out, so their figures are only a rough guide.", "Densities of states are of both spins, and are converged to about 5%, except beside narrow peaks and in dips. Those at the Fermi level are averaged over about 0.1 eV, so beside a steep edge they take in its tail.", "The rest of the states lies in shells that aren't named, such as most elements' outer s, or in no orbital, as between the atoms. Most metals' empty p shells aren't projected on, so their neighbours' counts and shares take in part of that weight.", "The empty d shell of Ba is projected on for the shares, and not for the counts.", "The d shells of Ba and Pu are wide enough to take in part of the neighbours' states, so their weight in the filled states and at the Fermi level can be too high.", "These states are calculated without spin–orbit coupling, which would split Ba 5p and Se 4p.", "The remaining notes are on the crystal's structure and ground state.", "A partly filled 5f shell has several states in r²SCAN, and a calculation can end in one that is up to 0.1 eV per atom above the lowest, with another gap and another ranking of the magnetic orders. In our tests, r²SCAN's volumes for metals with moments on plutonium ran from 6% too small to 10% too large.", "The ground state's moments on plutonium are the spins alone, without the orbital moments that spin–orbit coupling brings. The real moments on plutonium, and their order, may be quite different, and in many such metals they vanish.", "DFT can miss strong correlation in the 5f bands of plutonium, so the real states at the Fermi level may be quite different.", "r²SCAN+rVV10 can give a metal moments that are too large, or that the real one lacks, and can choose the wrong order.", "r²SCAN puts the magnetic metals Cr, Fe and Co too low in energy beside many of their compounds, so this crystal's energy above the hull may be too high."], "caution": "The crystal's structure or ground state is in some doubt; see the notes after the results.", "values": {"filled_shells": {"Ba 5p": {"electrons_per_atom": 6.0, "centre_eV": -13.78, "lower_mark_eV": -14.5, "upper_mark_eV": -12.8}, "Co 3d": {"electrons_per_atom": 7.7, "centre_eV": -2.08, "lower_mark_eV": -4.1, "upper_mark_eV": -0.7}, "Pu 6d": {"electrons_per_atom": 2.3, "centre_eV": null, "lower_mark_eV": null, "upper_mark_eV": -1.6}, "Pu 5f": {"electrons_per_atom": 5.4, "centre_eV": -0.81, "lower_mark_eV": -2.0, "upper_mark_eV": -0.3}, "Se 4p": {"electrons_per_atom": 4.8, "centre_eV": -3.42, "lower_mark_eV": -4.9, "upper_mark_eV": -1.7}}, "states_at_the_fermi_level_per_eV_per_atom": 0.039, "mean_states_per_eV_per_atom_in_ranges_from_the_fermi_level": {"−1.5 to 0 eV": 1.04, "−0.3 to 0 eV": 0.52, "0 to 0.3 eV": 0.12, "0 to 1.5 eV": 0.42}, "shares_at_the_fermi_level_percent": {"Co 3d": 53, "Pu 5f": 26, "Se 4p": 9, "Pu 6d": 6, "Ba 5d": 4, "the rest": 2}, "states_at_the_fermi_level_per_eV_per_atom_of_its_element": {"Ba 5d": 0.009, "Co 3d": 0.12, "Pu 6d": 0.015, "Pu 5f": 0.06, "Se 4p": 0.007}}, "structure": {"cell": {"a": 4.234, "b": 13.937, "c": 10.706}, "sites": [["Ba", "4c", 0, 0.2487, 0.25], ["Co", "4c", 0, 0.5206, 0.25], ["Pu", "4a", 0, 0, 0], ["Se", "4c", 0, 0.9277, 0.25], ["Se", "8f", 0, 0.366, 0.5677]], "relaxed_in": "r²SCAN+rVV10", "starting_structure": "a calculated one from the Alexandria database"}, "ground_state": {"method": "r²SCAN+rVV10", "program": "our DFT code", "energy_above_hull_meV_per_atom": 35, "magnetic_order": "ferrimagnetic"}, "notes_on_the_results": {"notes": ["Part of Pu 6d lies far down, among the s bands, which pull its lower mark down to −13.6 eV, and can pull its centre too, which comes out at −5.12 eV, so neither is given as a value.", "Within 1.5 eV of the Fermi level the density of states, per eV and atom and averaged over about 0.1 eV, is highest (1.90) at −1.15 eV. It stays above half of that from −1.33 to −0.78 eV. Within 1.5 eV of the Fermi level it is lowest (0.034) at +0.05 eV.", "The remaining notes are on the crystal's structure and ground state.", "The ground state's bands, in r²SCAN+rVV10, touch or overlap only slightly, and that functional can close a real gap."]}, "run_times": {"this_property": ["Our DFT code, r²SCAN+rVV10 single point with density of states, 2 runs (12 atoms, 324 k-points, 1,536-point k-mesh for the density of states, spin-polarised): 3.9 to 5.3 min each on 16 vCPUs (Intel Xeon).", "Of these, the runs added for the analysis of the shells (methods run: r²SCAN+rVV10) used 85 vCPU-minutes.", "Of these, the runs added for the analysis of the Fermi level (methods run: r²SCAN+rVV10) used 62 vCPU-minutes.", "A calculation may also rest on runs that weren't added for it."]}}